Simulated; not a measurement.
{"formula": "Pa2Pu3ZrN6", "space_group": "C2/m", "property": "orbital make-up of the electronic states", "method": {"name": "r²SCAN, with Löwdin's projections of the states", "program": "our DFT code", "known_error": "In our tests on 61 crystals, our DFT code and VASP agreed within 0.05 eV on a centre and 1 point on a share nine times in ten, but another choice of orbitals often changes a share by 10 to 60% of itself, and typically moves a centre by 0.1 eV, or by 0.3 for an early metal's d and 0.7 for a metal's p."}, "notes": ["Our DFT code projects the states on free atoms' orbitals, made orthogonal by Löwdin's method, and our own script averages over energy, so counts and shares are approximate.", "A shell's centre is the mean energy of the middle 80% of its filled states, over all its element's atoms, and its marks are the means around their 10% and 90% points. Its count includes its share of the bonds, so a formally empty shell has one too.", "What a shell has below the lowest energy that is counted, as in the 2s bands of N, O and F, is left out, so its count can be short.", "Energies are from the Fermi level, and states are counted down to −12 eV. A shell may have gaps between its marks, so its centre is a mean and needn't be a level. Weight in a distant band can pull a mark far out, and the centre too.", "In reality the 5f states of Pa and Pu are much changed by spin–orbit coupling and by correlation, which are left out, so their figures are only a rough guide.", "Densities of states are of both spins, and are converged to about 5%, except beside narrow peaks and in dips. Those at the Fermi level are averaged over about 0.1 eV, so beside a steep edge they take in its tail.", "The rest of the states lies in shells that aren't named, such as most elements' outer s, or in no orbital, as between the atoms. Most metals' empty p shells aren't projected on, so their neighbours' counts and shares take in part of that weight.", "The d shells of Pa and Pu are wide enough to take in part of the neighbours' states, so their weight in the filled states and at the Fermi level can be too high.", "The remaining notes are on the crystal's structure and ground state.", "Few compounds of Pa have been made, so a missing competing phase is likelier than usual.", "A partly filled 5f shell has several states in r²SCAN, and a calculation can end in one that is up to 0.1 eV per atom above the lowest, with another gap and another ranking of the magnetic orders. In our tests, r²SCAN's volumes for metals with moments on plutonium ran from 6% too small to 10% too large.", "The ground state's moments on plutonium are the spins alone, without the orbital moments that spin–orbit coupling brings. The real moments on plutonium, and their order, may be quite different, and in many such metals they vanish.", "DFT can miss strong correlation in the 5f bands of protactinium and plutonium, so the real states at the Fermi level may be quite different.", "r²SCAN can give a metal moments that are too large, or that the real one lacks, and can choose the wrong order."], "caution": "The crystal's structure or ground state is in some doubt; see the notes after the results.", "values": {"filled_shells": {"Pa 6d": {"electrons_per_atom": 2.0, "centre_eV": -3.93, "lower_mark_eV": -5.6, "upper_mark_eV": -1.0}, "Pa 5f": {"electrons_per_atom": 1.6, "centre_eV": -2.38, "lower_mark_eV": -4.7, "upper_mark_eV": -0.3}, "Pu 6d": {"electrons_per_atom": 1.7, "centre_eV": -2.88, "lower_mark_eV": -5.3, "upper_mark_eV": -0.5}, "Pu 5f": {"electrons_per_atom": 5.2, "centre_eV": -1.23, "lower_mark_eV": -2.5, "upper_mark_eV": -0.4}, "Zr 4d": {"electrons_per_atom": 2.2, "centre_eV": -3.35, "lower_mark_eV": -5.2, "upper_mark_eV": -0.5}, "N 2p": {"electrons_per_atom": 3.8, "centre_eV": -3.97, "lower_mark_eV": -5.3, "upper_mark_eV": -2.6}}, "states_at_the_fermi_level_per_eV_per_atom": 0.32, "mean_states_per_eV_per_atom_in_ranges_from_the_fermi_level": {"−1.5 to 0 eV": 0.91, "−0.3 to 0 eV": 0.61, "0 to 0.3 eV": 0.25, "0 to 1.5 eV": 1.13}, "shares_at_the_fermi_level_percent": {"Pa 5f": 29, "Pu 5f": 25, "Pu 6d": 19, "Zr 4d": 13, "Pa 6d": 9, "N 2p": 4, "the rest": 2}, "states_at_the_fermi_level_per_eV_per_atom_of_its_element": {"Pa 6d": 0.17, "Pa 5f": 0.55, "Pu 6d": 0.24, "Pu 5f": 0.32, "Zr 4d": 0.48, "N 2p": 0.028}}, "structure": {"cell": {"a": 5.973, "b": 10.343, "c": 6.066, "beta": 109.11}, "sites": [["Pa", "4g", 0, 0.1666, 0], ["Pu", "2c", 0, 0, 0.5], ["Pu", "4h", 0, 0.335, 0.5], ["Zr", "2b", 0, 0.5, 0], ["N", "4i", 0.247, 0, 0.2225], ["N", "8j", 0.2368, 0.3362, 0.2199]], "relaxed_in": "r²SCAN", "starting_structure": "a calculated one from the Alexandria database"}, "ground_state": {"method": "r²SCAN", "program": "our DFT code", "energy_above_hull_meV_per_atom": 2, "magnetic_order": "ferromagnetic", "kind_of_order_is_decided_in_this_method": false}, "notes_on_the_results": {"notes": ["Within 1.5 eV of the Fermi level the density of states, per eV and atom and averaged over about 0.1 eV, is highest (1.98) at −1.15 eV. It stays above half of that from −1.53 to −0.98 eV, which reaches beyond those 1.5 eV. Within 1.5 eV of the Fermi level it is lowest (0.25) at +0.20 eV.", "The remaining notes are on the crystal's structure and ground state.", "The magnetic order is undecided, since the lowest states are too close to rank with confidence.", "Spin–orbit coupling takes the ground state's density of states at the Fermi level from 0.32 to 0.44 per eV per atom."]}, "run_times": {"this_property": ["Our DFT code, r²SCAN single point with density of states (12 atoms, 294 k-points, 2,028-point k-mesh for the density of states, spin-polarised): 79 s on 16 vCPUs (AMD EPYC)."]}}